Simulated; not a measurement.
{"material": "amorphous B₂Ti₂O₇ on AlGaAs₂", "family": "amorphous insulators on silicon, germanium and other cubic channels", "design": {"channel": "AlGaAs2", "host": "B", "guest": "Ti", "share": 0.5, "nitrogen": 0}, "what": "one periodic stack of amorphous B₂Ti₂O₇ and AlGaAs₂(001), with two interfaces", "formula": "Al24Ga24Ti26As40B26O103", "method": "A stack is periodic, with two abrupt interfaces on AlGaAs₂(001), and has no native oxide, interlayer, hydrogen or fixed charge. Both of the channel's faces end in Al and Ga. The insulator has just enough extra anions to take the electrons of the faces' cut bonds. The channel is an unstrained, ordered cell of eight atoms, and not a random alloy. The insulator was melted and quenched between the faces by the learned potential PET-MAD, with every mass set to 25 u, under restraints that keep the channel whole, its back bonds free of anions, the anions apart and the film unpolarised. Then r²SCAN relaxed it for up to about eight steps at one k-point, with the channel's inner planes held, and lined up the two sides by the potentials at their atoms. The insulator's edges are medians over 6 cells of the glass alone, which PET-MAD quenched and r²SCAN relaxed. They are from PBE0 with 1/ε∞ of exact exchange, in one snapshot of PET-MAD's zero-point and 300 K vibrations. The channel's edges are HSE06's at r²SCAN's lattice, with the valence edge raised as spin–orbit coupling raises r²SCAN's. The code is our DFT code, but for the channel's lattice and spin–orbit shift and the glass's ε∞, which are VASP's.", "check_against_measurements": {"summary": "This method failed its check, against internal photoemission from one group on 12 channels and photoemission from seven groups on silicon. Between channels, a change in the insulator's conduction edge over the channel's valence edge was 0.68 eV off (root mean square), where 0.5 was allowed and predicting no change gives 0.70. A change of insulator was 0.69 eV off for electrons, against 0.64, and 0.87 for holes, against 0.92. Without silica, both were about twice as far off as predicting no change. Against internal photoemission, the conduction edges of insulators other than silica lay 0.5 eV too low on silicon, on average, and 0.5 eV too high on germanium. Barriers for holes were 0.7 eV too high on average, and Al₂O₃'s and HfO₂'s on silicon 0.9 to 2.3 eV too high. Nine of the alloy channels weren't compared, SiGe among them. The channel's gap, which the barrier for electrons subtracts, is unchecked, as are the density, the permittivity and the bonds.", "properties": {}}, "caveats": ["The potential feels no long-range field, and it sets where the ions near the interface end up, and so the interface's dipole. Melting eight pairs again in r²SCAN moved their mean barriers by up to 0.7 eV, and the standard errors leave that out.", "A stack has a gap if r²SCAN gives it over 0.3 eV at its one k-point. The others are averaged in, and the mean is unsound if they are the majority.", "By our own rule, a cell is partly crystallised if its cations' strongest Bragg peak is over half a perfect crystal's. Glassy ones have 0.15 to 0.4 of it, and some lie between.", "The hybrid's gaps of these glasses can miss those of real films by about 2 eV either way. Silica's is 9.9 eV against a measured 8.9 (Afanas'ev and Stesmans, 2000)."], "this_stack": {"electron_barrier_ev": 0.132, "hole_barrier_ev": 4.304, "r2scan_gap_at_one_k_point_ev": 0.418}, "mean_of_all_stacks": {"electron_barrier_ev": 0.359, "hole_barrier_ev": 4.077, "percent_with_a_gap": 90.0}, "partly_crystallised": false, "strongest_bragg_peak_of_the_cations": 0.159, "mean_atom_of_the_channel_faces": {"bonds_to_insulator_anions": 2.0, "bonds_to_insulator_cations": 0.062, "bonds_along_the_face": 0.0, "share_with_under_four_bonds": 0.062}, "largest_force_left_ev_angstrom": 2.468, "quench_ps": 13.8, "structure_from_learned_potential": {"lattice_angstrom": [[11.347, 0.0, 0.0], [0.0, 11.347, 0.0], [0.0, 0.0, 33.221]], "sites_fractional": [["Al", 0.9596, 0.9827, 0.4307], ["Ga", 0.2606, 0.2675, 0.4202], ["Al", 0.9868, 0.4766, 0.4305], ["Ga", 0.2767, 0.7721, 0.4307], ["Al", 0.508, 0.9677, 0.4249], ["Ga", 0.7701, 0.2669, 0.4252], ["Al", 0.4653, 0.4692, 0.4377], ["Ga", 0.7741, 0.774, 0.4156], ["As", 0.1192, 0.376, 0.382], ["As", 0.3823, 0.1162, 0.3869], ["As", 0.1262, 0.8818, 0.3909], ["As", 0.3741, 0.6173, 0.3882], ["As", 0.6184, 0.3813, 0.3896], ["As", 0.8728, 0.1239, 0.3823], ["As", 0.6294, 0.8759, 0.3745], ["As", 0.8877, 0.6182, 0.3843], ["Al", 0.9983, 0.2469, 0.3406], ["Ga", 0.2496, 0.999, 0.3438], ["Al", 0.0083, 0.7516, 0.344], ["Ga", 0.2491, 0.5024, 0.3419], ["Al", 0.5031, 0.2498, 0.3441], ["Ga", 0.7522, 0.0066, 0.3383], ["Al", 0.4956, 0.7426, 0.3415], ["Ga", 0.7487, 0.5014, 0.3439], ["As", 0.1246, 0.125, 0.2989], ["As", 0.3754, 0.375, 0.2989], ["As", 0.1246, 0.625, 0.2989], ["As", 0.3754, 0.875, 0.2989], ["As", 0.6246, 0.125, 0.2989], ["As", 0.8754, 0.375, 0.2989], ["As", 0.6246, 0.625, 0.2989], ["As", 0.8754, 0.875, 0.2989], ["Al", 0.0, 0.0, 0.2562], ["Ga", 0.25, 0.25, 0.2562], ["Al", 0.0, 0.5, 0.2562], ["Ga", 0.25, 0.75, 0.2562], ["Al", 0.5, 0.0, 0.2562], ["Ga", 0.75, 0.25, 0.2562], ["Al", 0.5, 0.5, 0.2562], ["Ga", 0.75, 0.75, 0.2562], ["As", 0.1246, 0.375, 0.2135], ["As", 0.3754, 0.125, 0.2135], ["As", 0.1246, 0.875, 0.2135], ["As", 0.3754, 0.625, 0.2135], ["As", 0.6246, 0.375, 0.2135], ["As", 0.8754, 0.125, 0.2135], ["As", 0.6246, 0.875, 0.2135], ["As", 0.8754, 0.625, 0.2135], ["Al", 0.0, 0.25, 0.1708], ["Ga", 0.25, 0.0, 0.1708], ["Al", 0.0, 0.75, 0.1708], ["Ga", 0.25, 0.5, 0.1708], ["Al", 0.5, 0.25, 0.1708], ["Ga", 0.75, 0.0, 0.1708], ["Al", 0.5, 0.75, 0.1708], ["Ga", 0.75, 0.5, 0.1708], ["As", 0.1246, 0.125, 0.1281], ["As", 0.3754, 0.375, 0.1281], ["As", 0.1246, 0.625, 0.1281], ["As", 0.3754, 0.875, 0.1281], ["As", 0.6246, 0.125, 0.1281], ["As", 0.8754, 0.375, 0.1281], ["As", 0.6246, 0.625, 0.1281], ["As", 0.8754, 0.875, 0.1281], ["Al", 0.9995, 0.0027, 0.0867], ["Ga", 0.245, 0.2588, 0.0842], ["Al", 0.9974, 0.5017, 0.0843], ["Ga", 0.25, 0.7486, 0.0854], ["Al", 0.5016, 0.9995, 0.0868], ["Ga", 0.748, 0.2538, 0.0847], ["Al", 0.4973, 0.5021, 0.082], ["Ga", 0.7486, 0.7467, 0.0841], ["As", 0.1193, 0.3827, 0.0397], ["As", 0.3815, 0.1329, 0.0457], ["As", 0.1176, 0.8737, 0.0436], ["As", 0.3702, 0.6346, 0.0386], ["As", 0.6277, 0.3775, 0.0398], ["As", 0.8857, 0.1352, 0.0462], ["As", 0.614, 0.8683, 0.0437], ["As", 0.876, 0.626, 0.0405], ["Al", 0.9873, 0.2641, 0.9948], ["Ga", 0.2844, 0.9705, 0.0153], ["Al", 0.9969, 0.7533, 0.9966], ["Ga", 0.2051, 0.5499, 0.9993], ["Al", 0.4862, 0.2669, 0.9991], ["Ga", 0.7566, 0.9974, 0.015], ["Al", 0.4723, 0.7793, 0.9931], ["Ga", 0.7831, 0.4739, 0.9972], ["O", 0.1141, 0.1932, 0.6515], ["O", 0.2039, 0.2237, 0.4711], ["O", 0.0333, 0.5388, 0.8948], ["B", 0.3788, 0.001, 0.6979], ["O", 0.8681, 0.8858, 0.9934], ["O", 0.8356, 0.1483, 0.8219], ["Ti", 0.3608, 0.2393, 0.5011], ["Ti", 0.1116, 0.7412, 0.8285], ["B", 0.8528, 0.1939, 0.636], ["B", 0.0109, 0.9622, 0.5941], ["B", 0.8157, 0.9779, 0.5588], ["O", 0.1493, 0.968, 0.5021], ["O", 0.7166, 0.5365, 0.7748], ["O", 0.432, 0.3389, 0.6497], ["O", 0.8699, 0.913, 0.7078], ["Ti", 0.3066, 0.4936, 0.555], ["O", 0.1751, 0.7326, 0.6123], ["O", 0.5092, 0.2112, 0.9513], ["O", 0.863, 0.5155, 0.6437], ["B", 0.2822, 0.7679, 0.5211], ["O", 0.0227, 0.1973, 0.5421], ["O", 0.2491, 0.4725, 0.9473], ["O", 0.3835, 0.0421, 0.8255], ["O", 0.1201, 0.0085, 0.5921], ["B", 0.9241, 0.2177, 0.5642], ["O", 0.3542, 0.0956, 0.6725], ["B", 0.2996, 0.529, 0.912], ["O", 0.215, 0.8348, 0.7992], ["Ti", 0.8179, 0.8989, 0.655], ["Ti", 0.7373, 0.6116, 0.6233], ["O", 0.7479, 0.6244, 0.5703], ["O", 0.1264, 0.593, 0.8183], ["B", 0.4865, 0.6565, 0.605], ["O", 0.6047, 0.0104, 0.4624], ["O", 0.6586, 0.3194, 0.8032], ["O", 0.2998, 0.4569, 0.6081], ["Ti", 0.1127, 0.8215, 0.6523], ["O", 0.6446, 0.4708, 0.6238], ["O", 0.8222, 0.3093, 0.6474], ["O", 0.8757, 0.3811, 0.4483], ["O", 0.1604, 0.4854, 0.534], ["O", 0.5835, 0.6856, 0.6258], ["Ti", 0.8665, 0.0593, 0.8681], ["O", 0.9637, 0.7414, 0.863], ["O", 0.7138, 0.4219, 0.888], ["B", 0.7583, 0.0612, 0.9345], ["O", 0.9555, 0.4526, 0.5205], ["B", 0.6766, 0.5812, 0.8108], ["O", 0.7381, 0.5384, 0.9493], ["O", 0.1017, 0.6541, 0.9717], ["O", 0.8829, 0.3616, 0.9822], ["B", 0.3207, 0.3869, 0.6408], ["O", 0.7038, 0.071, 0.9693], ["O", 0.3688, 0.3625, 0.5362], ["B", 0.4908, 0.0582, 0.8453], ["O", 0.2276, 0.3609, 0.6653], ["O", 0.3262, 0.1589, 0.6022], ["Ti", 0.6216, 0.5885, 0.5382], ["O", 0.9653, 0.8009, 0.9435], ["O", 0.4629, 0.921, 0.6851], ["Ti", 0.9923, 0.8527, 0.7371], ["Ti", 0.2237, 0.9755, 0.7748], ["B", 0.0647, 0.488, 0.5076], ["O", 0.1877, 0.0828, 0.8148], ["O", 0.2964, 0.0948, 0.5244], ["O", 0.3742, 0.6182, 0.9203], ["O", 0.8994, 0.3927, 0.7492], ["O", 0.2828, 0.6841, 0.5534], ["O", 0.3137, 0.8802, 0.5331], ["Ti", 0.7269, 0.391, 0.7514], ["O", 0.0648, 0.1903, 0.9574], ["O", 0.9789, 0.9073, 0.6311], ["O", 0.3813, 0.7097, 0.6163], ["B", 0.4935, 0.6208, 0.929], ["O", 0.0435, 0.3847, 0.8066], ["O", 0.2844, 0.2682, 0.9332], ["B", 0.3034, 0.3616, 0.9576], ["O", 0.6532, 0.4017, 0.7055], ["Ti", 0.7022, 0.1587, 0.7957], ["Ti", 0.1227, 0.1879, 0.9067], ["Ti", 0.5961, 0.3971, 0.8522], ["O", 0.0671, 0.7603, 0.7005], ["O", 0.9332, 0.9518, 0.5635], ["B", 0.5531, 0.9439, 0.6597], ["B", 0.9038, 0.4059, 0.6476], ["Ti", 0.1012, 0.1249, 0.4999], ["O", 0.8014, 0.7501, 0.6482], ["O", 0.2632, 0.726, 0.4843], ["O", 0.5731, 0.5343, 0.8258], ["B", 0.2776, 0.0834, 0.8417], ["O", 0.7468, 0.2114, 0.7425], ["O", 0.7398, 0.6582, 0.8334], ["Ti", 0.8206, 0.3711, 0.5058], ["O", 0.0215, 0.3835, 0.654], ["B", 0.6774, 0.4999, 0.9181], ["Ti", 0.2137, 0.0823, 0.6321], ["Ti", 0.0546, 0.6898, 0.9109], ["Ti", 0.6137, 0.3491, 0.6514], ["O", 0.086, 0.9749, 0.7463], ["B", 0.2806, 0.7143, 0.5946], ["O", 0.9169, 0.168, 0.603], ["O", 0.372, 0.368, 0.9902], ["O", 0.9757, 0.7841, 0.7882], ["O", 0.6643, 0.9384, 0.6755], ["O", 0.7374, 0.2298, 0.4793], ["O", 0.8364, 0.9622, 0.926], ["Ti", 0.7043, 0.1015, 0.7029], ["O", 0.5873, 0.736, 0.5199], ["O", 0.6962, 0.4679, 0.5121], ["O", 0.3749, 0.3507, 0.4508], ["O", 0.3354, 0.9921, 0.7354], ["O", 0.4295, 0.8443, 0.4445], ["O", 0.8176, 0.1038, 0.6607], ["O", 0.0913, 0.3164, 0.8796], ["O", 0.6557, 0.6979, 0.444], ["Ti", 0.1149, 0.4624, 0.8568], ["O", 0.5879, 0.0831, 0.8232], ["O", 0.5377, 0.9917, 0.6212], ["O", 0.2664, 0.4896, 0.8759], ["O", 0.2088, 0.9357, 0.6621], ["B", 0.7062, 0.9046, 0.7627], ["O", 0.5052, 0.1948, 0.4972], ["O", 0.869, 0.8705, 0.4429], ["Ti", 0.4584, 0.1697, 0.632], ["O", 0.3741, 0.889, 0.9821], ["O", 0.9935, 0.0957, 0.4639], ["O", 0.4871, 0.5625, 0.4796], ["O", 0.1733, 0.7433, 0.8829], ["O", 0.4946, 0.0604, 0.8859], ["O", 0.0162, 0.0821, 0.8829], ["O", 0.5594, 0.5327, 0.911], ["Ti", 0.6457, 0.1022, 0.5026], ["B", 0.2571, 0.981, 0.5198], ["O", 0.5799, 0.1668, 0.6845], ["B", 0.8852, 0.887, 0.953], ["O", 0.7594, 0.133, 0.9019], ["O", 0.0794, 0.5223, 0.4687], ["O", 0.5367, 0.702, 0.9542], ["O", 0.7404, 0.8059, 0.7735], ["O", 0.7364, 0.9596, 0.5929], ["B", 0.1186, 0.3135, 0.6563], ["B", 0.9734, 0.3901, 0.7778], ["O", 0.8291, 0.2794, 0.5519], ["O", 0.4765, 0.3063, 0.8712], ["O", 0.5761, 0.0476, 0.5543], ["O", 0.4845, 0.5758, 0.5724], ["B", 0.618, 0.0004, 0.5872], ["O", 0.7794, 0.0239, 0.5247], ["O", 0.5958, 0.2307, 0.6133], ["Ti", 0.527, 0.7189, 0.47], ["Ti", 0.8462, 0.7773, 0.8259], ["Ti", 0.4263, 0.1943, 0.907], ["O", 0.2693, 0.1225, 0.8804], ["O", 0.813, 0.9201, 0.8443], ["O", 0.6741, 0.0101, 0.7547]]}, "structure_after_r2scan": {"lattice_angstrom": [[11.347, 0.0, 0.0], [0.0, 11.347, 0.0], [0.0, 0.0, 33.221]], "sites_fractional": [["Al", 0.9559, 0.9794, 0.4295], ["Ga", 0.2536, 0.2638, 0.4237], ["Al", 0.9847, 0.4825, 0.43], ["Ga", 0.2758, 0.7747, 0.4279], ["Al", 0.5013, 0.9819, 0.4242], ["Ga", 0.775, 0.267, 0.4236], ["Al", 0.4702, 0.4655, 0.4362], ["Ga", 0.7653, 0.7754, 0.4158], ["As", 0.1197, 0.3783, 0.3836], ["As", 0.374, 0.1212, 0.3865], ["As", 0.1236, 0.881, 0.3901], ["As", 0.3777, 0.6184, 0.3887], ["As", 0.6195, 0.3791, 0.3889], ["As", 0.8759, 0.124, 0.3819], ["As", 0.6269, 0.8856, 0.3753], ["As", 0.8811, 0.6209, 0.3848], ["Al", 0.001, 0.2487, 0.3407], ["Ga", 0.248, 0.9989, 0.3426], ["Al", 0.0052, 0.7505, 0.3435], ["Ga", 0.2496, 0.5019, 0.3418], ["Al", 0.5009, 0.2494, 0.3435], ["Ga", 0.7543, 0.0082, 0.3378], ["Al", 0.499, 0.7463, 0.3415], ["Ga", 0.7487, 0.5008, 0.343], ["As", 0.1246, 0.125, 0.2989], ["As", 0.3754, 0.375, 0.2989], ["As", 0.1246, 0.625, 0.2989], ["As", 0.3754, 0.875, 0.2989], ["As", 0.6246, 0.125, 0.2989], ["As", 0.8754, 0.375, 0.2989], ["As", 0.6246, 0.625, 0.2989], ["As", 0.8754, 0.875, 0.2989], ["Al", 0.0, 0.0, 0.2562], ["Ga", 0.25, 0.25, 0.2562], ["Al", 0.0, 0.5, 0.2562], ["Ga", 0.25, 0.75, 0.2562], ["Al", 0.5, 0.0, 0.2562], ["Ga", 0.75, 0.25, 0.2562], ["Al", 0.5, 0.5, 0.2562], ["Ga", 0.75, 0.75, 0.2562], ["As", 0.1246, 0.375, 0.2135], ["As", 0.3754, 0.125, 0.2135], ["As", 0.1246, 0.875, 0.2135], ["As", 0.3754, 0.625, 0.2135], ["As", 0.6246, 0.375, 0.2135], ["As", 0.8754, 0.125, 0.2135], ["As", 0.6246, 0.875, 0.2135], ["As", 0.8754, 0.625, 0.2135], ["Al", 0.0, 0.25, 0.1708], ["Ga", 0.25, 0.0, 0.1708], ["Al", 0.0, 0.75, 0.1708], ["Ga", 0.25, 0.5, 0.1708], ["Al", 0.5, 0.25, 0.1708], ["Ga", 0.75, 0.0, 0.1708], ["Al", 0.5, 0.75, 0.1708], ["Ga", 0.75, 0.5, 0.1708], ["As", 0.1246, 0.125, 0.1281], ["As", 0.3754, 0.375, 0.1281], ["As", 0.1246, 0.625, 0.1281], ["As", 0.3754, 0.875, 0.1281], ["As", 0.6246, 0.125, 0.1281], ["As", 0.8754, 0.375, 0.1281], ["As", 0.6246, 0.625, 0.1281], ["As", 0.8754, 0.875, 0.1281], ["Al", 0.0008, 0.0004, 0.0861], ["Ga", 0.2464, 0.2557, 0.0852], ["Al", 0.0003, 0.4986, 0.0846], ["Ga", 0.2508, 0.7471, 0.0854], ["Al", 0.5044, 0.9955, 0.0869], ["Ga", 0.7497, 0.2511, 0.085], ["Al", 0.4996, 0.4996, 0.0824], ["Ga", 0.7503, 0.7455, 0.0847], ["As", 0.1197, 0.374, 0.0399], ["As", 0.3803, 0.1261, 0.0469], ["As", 0.1179, 0.8699, 0.0425], ["As", 0.3702, 0.6287, 0.0391], ["As", 0.63, 0.3749, 0.0398], ["As", 0.8848, 0.131, 0.0448], ["As", 0.616, 0.8642, 0.0429], ["As", 0.8788, 0.6238, 0.0415], ["Al", 0.9872, 0.2583, 0.9942], ["Ga", 0.285, 0.9665, 0.0146], ["Al", 0.9987, 0.7452, 0.9963], ["Ga", 0.207, 0.5387, 0.0007], ["Al", 0.4883, 0.2567, 0.0017], ["Ga", 0.7614, 0.9885, 0.0131], ["Al", 0.4724, 0.7728, 0.9942], ["Ga", 0.7893, 0.472, 0.9987], ["O", 0.0897, 0.2073, 0.6545], ["O", 0.2019, 0.2278, 0.4762], ["O", 0.04, 0.5172, 0.8956], ["B", 0.3573, 0.0058, 0.6985], ["O", 0.8741, 0.8778, 0.9909], ["O", 0.8465, 0.1395, 0.8195], ["Ti", 0.3784, 0.2516, 0.502], ["Ti", 0.1233, 0.7162, 0.83], ["B", 0.8317, 0.207, 0.6367], ["B", 0.9932, 0.9769, 0.5956], ["B", 0.8011, 0.9869, 0.5592], ["O", 0.1672, 0.0026, 0.5125], ["O", 0.6956, 0.5381, 0.7776], ["O", 0.4066, 0.3485, 0.6554], ["O", 0.8458, 0.9162, 0.7086], ["Ti", 0.2894, 0.4997, 0.5576], ["O", 0.1568, 0.7515, 0.6127], ["O", 0.5101, 0.1892, 0.9553], ["O", 0.8396, 0.5259, 0.6387], ["B", 0.2844, 0.774, 0.5194], ["O", 0.0036, 0.2121, 0.5429], ["O", 0.2432, 0.4531, 0.9487], ["O", 0.3959, 0.0368, 0.8249], ["O", 0.1016, 0.0244, 0.5956], ["B", 0.9039, 0.2302, 0.5645], ["O", 0.3332, 0.1035, 0.6742], ["B", 0.3013, 0.509, 0.915], ["O", 0.2187, 0.8191, 0.8001], ["Ti", 0.7959, 0.908, 0.6534], ["Ti", 0.7129, 0.6208, 0.6185], ["O", 0.718, 0.6091, 0.5663], ["O", 0.1519, 0.5715, 0.8189], ["B", 0.4661, 0.6688, 0.5999], ["O", 0.5835, 0.0438, 0.4628], ["O", 0.6623, 0.3148, 0.8083], ["O", 0.2812, 0.4659, 0.6116], ["Ti", 0.0901, 0.8327, 0.6537], ["O", 0.6109, 0.4949, 0.6334], ["O", 0.8021, 0.3216, 0.6481], ["O", 0.8769, 0.383, 0.4473], ["O", 0.1436, 0.4952, 0.5362], ["O", 0.5658, 0.7065, 0.6171], ["Ti", 0.8856, 0.0506, 0.8662], ["O", 0.9705, 0.7143, 0.8627], ["O", 0.7227, 0.4165, 0.8912], ["B", 0.7743, 0.0528, 0.9322], ["O", 0.9413, 0.4663, 0.5197], ["B", 0.6631, 0.5845, 0.8142], ["O", 0.749, 0.5422, 0.9505], ["O", 0.1029, 0.6423, 0.9717], ["O", 0.8854, 0.359, 0.981], ["B", 0.2973, 0.3983, 0.6447], ["O", 0.7157, 0.0612, 0.9661], ["O", 0.3469, 0.3687, 0.5391], ["B", 0.501, 0.0471, 0.8458], ["O", 0.2036, 0.3728, 0.669], ["O", 0.3044, 0.1711, 0.6046], ["Ti", 0.5922, 0.583, 0.5301], ["O", 0.9682, 0.7859, 0.9418], ["O", 0.4428, 0.9297, 0.6842], ["Ti", 0.9657, 0.8282, 0.7416], ["Ti", 0.2059, 0.9583, 0.7761], ["B", 0.0528, 0.4984, 0.5082], ["O", 0.1946, 0.0649, 0.8165], ["O", 0.355, 0.0923, 0.5158], ["O", 0.3763, 0.5963, 0.925], ["O", 0.8821, 0.3977, 0.7526], ["O", 0.2579, 0.6985, 0.5524], ["O", 0.3267, 0.8844, 0.5287], ["Ti", 0.7108, 0.3925, 0.7557], ["O", 0.0628, 0.1806, 0.9564], ["O", 0.9585, 0.9218, 0.6321], ["O", 0.3616, 0.7194, 0.6137], ["B", 0.4953, 0.6049, 0.9328], ["O", 0.0281, 0.383, 0.8092], ["O", 0.2878, 0.2495, 0.9353], ["B", 0.3031, 0.3455, 0.9592], ["O", 0.6304, 0.4037, 0.7108], ["Ti", 0.7076, 0.1533, 0.7974], ["Ti", 0.1333, 0.1724, 0.9079], ["Ti", 0.599, 0.3908, 0.8581], ["O", 0.0384, 0.7585, 0.699], ["O", 0.9198, 0.9635, 0.5642], ["B", 0.534, 0.9554, 0.6596], ["B", 0.8813, 0.4187, 0.6461], ["Ti", 0.0872, 0.1383, 0.5012], ["O", 0.7814, 0.7619, 0.643], ["O", 0.2811, 0.7244, 0.4827], ["O", 0.57, 0.5294, 0.833], ["B", 0.2889, 0.0678, 0.8423], ["O", 0.7297, 0.2168, 0.744], ["O", 0.7254, 0.673, 0.8316], ["Ti", 0.8122, 0.3794, 0.5035], ["O", 1.0, 0.3999, 0.654], ["B", 0.6865, 0.4946, 0.9214], ["Ti", 0.1916, 0.0968, 0.6356], ["Ti", 0.0603, 0.6694, 0.9129], ["Ti", 0.5842, 0.3662, 0.6574], ["O", 0.0558, 0.9496, 0.7539], ["B", 0.2592, 0.7281, 0.5934], ["O", 0.8951, 0.1801, 0.6035], ["O", 0.3762, 0.3579, 0.9901], ["O", 0.9901, 0.7408, 0.7891], ["O", 0.6456, 0.9472, 0.675], ["O", 0.7459, 0.2316, 0.4777], ["O", 0.8437, 0.9484, 0.9224], ["Ti", 0.6851, 0.1108, 0.7043], ["O", 0.5648, 0.7348, 0.5167], ["O", 0.6866, 0.475, 0.5039], ["O", 0.3784, 0.3472, 0.4507], ["O", 0.3102, 0.9912, 0.7353], ["O", 0.4227, 0.8568, 0.4415], ["O", 0.7949, 0.1178, 0.6617], ["O", 0.1074, 0.2952, 0.8771], ["O", 0.6351, 0.7066, 0.442], ["Ti", 0.124, 0.4452, 0.858], ["O", 0.6015, 0.0678, 0.8241], ["O", 0.5219, 0.0083, 0.6218], ["O", 0.2753, 0.471, 0.8781], ["O", 0.1806, 0.9498, 0.666], ["B", 0.7612, 0.91, 0.7486], ["O", 0.5305, 0.2507, 0.5058], ["O", 0.8641, 0.8691, 0.4432], ["Ti", 0.4385, 0.1826, 0.6344], ["O", 0.376, 0.8835, 0.982], ["O", 0.9932, 0.0878, 0.4641], ["O", 0.4831, 0.556, 0.4797], ["O", 0.1788, 0.7235, 0.885], ["O", 0.505, 0.0473, 0.8864], ["O", 0.0338, 0.0635, 0.882], ["O", 0.5646, 0.5162, 0.9158], ["Ti", 0.6409, 0.1236, 0.5038], ["B", 0.2854, 0.9964, 0.5185], ["O", 0.5571, 0.1743, 0.6865], ["B", 0.8909, 0.8754, 0.9505], ["O", 0.7834, 0.1301, 0.9008], ["O", 0.0732, 0.5299, 0.4694], ["O", 0.5372, 0.691, 0.956], ["O", 0.8, 0.8147, 0.7672], ["O", 0.7222, 0.9732, 0.594], ["B", 0.0945, 0.3282, 0.6587], ["B", 0.9569, 0.3909, 0.7811], ["O", 0.8084, 0.2896, 0.5514], ["O", 0.4841, 0.2928, 0.8754], ["O", 0.5694, 0.0772, 0.557], ["O", 0.4603, 0.5814, 0.5695], ["B", 0.6056, 0.0205, 0.5886], ["O", 0.7636, 0.0256, 0.5244], ["O", 0.5709, 0.2531, 0.6167], ["Ti", 0.5031, 0.7205, 0.4663], ["Ti", 0.8588, 0.7634, 0.8259], ["Ti", 0.4322, 0.1767, 0.9099], ["O", 0.2802, 0.1048, 0.8812], ["O", 0.8431, 0.9114, 0.8407], ["O", 0.6926, 0.0031, 0.7522]]}, "definitions": "The barrier for holes is the channel's valence edge less the insulator's, and that for electrons is the insulator's conduction edge less the channel's. By our own rule, the glass's valence edge passes over one filled level for every 20 anions, which in oxides usually puts it 0.2 to 0.7 eV under the highest, and with nitrogen can put it further. Its conduction edge passes over up to as many empty levels that are spread over fewer than ten atoms.", "run_times": ["r²SCAN and HSE06 on the channel's crystal in our DFT code (8 atoms): 41 s on 16 vCPUs (AMD EPYC).", "melt, quench and vibrations of the glass with PET-MAD, 6 runs (110 atoms): 1,914 to 2,860 s each on 4 vCPUs (AMD EPYC).", "r²SCAN relaxation of the glass in our DFT code, 6 runs (110 atoms): 242 to 987 s each on 16 vCPUs (AMD EPYC, Intel Xeon).", "levels of the glass in our DFT code, once with HSE06 and twice with dielectric-dependent PBE0, 6 runs (110 atoms): 272 to 730 s each on 16 vCPUs (AMD EPYC, Intel Xeon).", "melt and quench of the insulator on the channel with PET-MAD, 10 runs (243 atoms): 1,064 to 1,293 s each on 16 vCPUs (AMD EPYC).", "r²SCAN relaxation of the stack in our DFT code, 10 runs (243 atoms): 284 to 983 s each on 16 vCPUs (Intel Xeon)."]}